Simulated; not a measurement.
{"formula": "PbSe", "space_group": "P6_3mc", "property": "relaxed structure and formation energy", "method": {"name": "r²SCAN+rVV10", "program": "dft", "known_error": "On compounds with a large volume per atom in our tests, it missed measured formation enthalpies by 0.06 eV per atom and volumes by 1.7% on average. Its competing phases and elements may have used one too. Put on one zero, their energies agreed within 0.13 meV per atom in nine of ten, but about one magnetic run in fifty ended in another state."}, "notes": ["A learned potential took the relaxation's first steps, and DFT finished it. No distortion of lower symmetry was looked for, except any that an order of spins or orbitals brings, so the crystal may be unstable against one.", "The hull is built from a list of measured and predicted phases of these elements, in the same method. Most of those were relaxed by a learned potential and then loosely by DFT, which in a few left the potential's cell as it was.", "Without spin–orbit coupling, which lowers free atoms of Tl, Pb, Bi and Po, the cohesive energy is too high.", "The formation energy is relative to fcc Pb and trigonal Se.", "Without spin–orbit coupling, the gap in r²SCAN+rVV10 of a compound of Pb, Bi or Po can be far wider than the real one, as it is in PbTe and Bi₂Te₃.", "With spin–orbit coupling a gap in r²SCAN+rVV10 is usually too narrow, so it needn't be nearer the real one than the gap without."], "caution": "Some of these results are doubtful; see the notes after them.", "structure": {"cell": {"a": 4.233, "c": 7.626}, "sites": [["Pb", "2a", 0, 0, 0], ["Se", "2b", "1/3", "2/3", 0.2242]], "relaxed_in": "r²SCAN+rVV10", "before_relaxation": {"source": "a calculated one from the Alexandria database", "space_group": "P6_3mc", "cell": {"a": 4.296, "c": 7.668}, "sites": [["Pb", "2a", 0, 0, 0], ["Se", "2b", "1/3", "2/3", 0.2246]]}}, "values": {"formation_energy_eV_per_atom": -0.613, "energy_above_hull_meV_per_atom": 56, "cohesive_energy_eV_per_atom": 3.52, "band_gap_eV": 0.34, "gap_is_direct": false, "least_direct_gap_eV": 0.7, "density_g_per_cm3": 8.03, "volume_Å3_per_atom": 29.59, "magnetic_order": "none", "formation_energy_with_spin_orbit_eV_per_atom": -0.514, "band_gap_with_spin_orbit_eV": 0.0, "states_at_fermi_level_with_spin_orbit_per_eV_per_atom": 0.009, "dimensions_of_bonding": 3, "is_polar": true, "nearest_neighbours_Å": {"Pb–Se": 2.98}, "neighbours": {"Pb": "6 Se (3 at 2.98 and 3 at 3.22 Å) [PbSe₆ octahedron, angles 82 to 94°]", "Se": "6 Pb (3 at 2.98 and 3 at 3.22 Å)"}, "shortest_distances_of_other_pairs_Å": {"Pb–Pb": 3.81}, "lowest_mixture_of_other_formulas": [{"formula": "PbSe2", "space_group": "I4/mcm", "share_of_atoms": 0.75, "formation_energy_eV_per_atom": -0.416, "structure_is_from": "the Materials Project"}, {"formula": "Pb", "share_of_atoms": 0.25}], "energy_above_that_mixture_meV_per_atom": -301}, "measured": ["Measured on PbSe (rocksalt, Fm-3m): band gap 0.26 eV (direct).", "Measured on PbSe (phase not stated): band gap 0.26 eV (direct, at L point).", "Measured on PbSe (Fm-3m): cohesive energy 2.71 eV per atom (heats of formation).", "Measured on PbSe (Fm-3m): cohesive energy 523 kJ/mol, or 2.71 eV per atom (heats of formation).", "Measured on PbSe (rock salt, Fm-3m): density 8.26 g/cm³.", "Measured on PbSe (cubic, Fm-3m): density 8.15 g/cm³.", "Measured on PbSe (NaCl type, Fm-3m): density 8.274 g/cm³ (300 K).", "Measured on PbSe (clausthalite, Fm-3m): formation enthalpy -100 kJ/mol, or -0.5182 eV/atom (298.15 K).", "Measured on PbSe (clausthalite, Fm-3m): formation enthalpy -103.2 kJ/mol (298 K).", "Measured on PbSe (rocksalt, Fm-3m): smallest direct gap 0.29 eV (300 K, direct).", "Measured on PbSe (rocksalt, Fm-3m): smallest direct gap 0.29 eV (300 K).", "Measured on PbSe (Fm-3m): volume 28.67 Å³/atom (298 K, diffraction).", "Measured on PbSe (Fm-3m): volume 28.71 Å³/atom (diffraction)."], "notes_on_the_results": {"notes": ["The values with spin–orbit coupling rest on a further run, with no atom moved. All the others leave it out. In our tests on four compounds of Pb, formation energies lay 0.12 eV per atom below measured enthalpies on average without the coupling, and 0.03 below with it. The states at the Fermi level that it has with the coupling are averaged over about 0.1 eV, and the mesh of k-points doesn't resolve so few.", "With a gap as narrow as this crystal's, r²SCAN+rVV10 can put the wrong valley lowest, as it does in Ge.", "Through its 6 Se, Pb shares faces with 2 Pb, edges with 6 Pb, and corners with 12 Pb (Pb–Se–Pb 133°).", "The crystal lies 56 meV per atom above another structure of this formula, a measured one (COD 9011360) in space group Fm-3m. That structure has a formation energy of −0.669 eV per atom and 28.9 Å³ per atom, and is listed with 2 atoms in its primitive cell. On its own mesh of k-points, that structure's gap is 0.9 eV in r²SCAN+rVV10 (a full calculation, which looks between those k-points, may find it up to 1 eV narrower, or closed).", "No moments survive from a start with parallel spins.", "The band gap is indirect, from K to M. The least direct gap lies at a point near k = (0.03, 0, 0). Here k is in the reciprocal axes of the conventional cell.", "With spin–orbit coupling any gap is at most 0.03 eV."]}, "run_times": {"relaxation_and_ground_state": ["The learned potential PET-MAD, first guess at the structure, which DFT may not use (4 atoms): 11 s on 4 vCPUs (AMD EPYC).", "r²SCAN+rVV10 single point, 2 runs (4 atoms): 6 s (144 k-points) and 10 s (81 k-points, spin-polarised) on 4 vCPUs (AMD EPYC).", "r²SCAN+rVV10 relaxation, 2 runs (4 atoms): 14 s (196 k-points, 7 steps) and 15 s (405 k-points, 4 steps) on 4 vCPUs (AMD EPYC).", "r²SCAN+rVV10 single point with band energies, 4 runs (4 atoms, 256 k-points): from 9 s (bands at 27 k-points) to 15 s (bands at 110 k-points) on 4 vCPUs (AMD EPYC), summing to 44 s.", "r²SCAN+rVV10+SOC single point with band energies (4 atoms, 144 k-points, bands at 12 k-points): 17 s on 4 vCPUs (AMD EPYC).", "r²SCAN+rVV10+SOC single point with band energies (4 atoms, 144 k-points, with a search for the band edges over many further k-points): 11 s on 16 vCPUs (AMD EPYC).", "r²SCAN+rVV10+SOC single point with density of states (4 atoms, 1,568 k-points): 39 s on 16 vCPUs (AMD EPYC).", "Together these used 21 vCPU-minutes."]}}